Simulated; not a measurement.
{"film": "hydrogenated amorphous silicon, with 10% H", "guest": "Ba", "method": "Plane-wave PAW DFT in our DFT code, at Γ, in fixed periodic cells with one added atom of the guest. Many starts were proposed by a learned potential, and r²SCAN found every structure here, with a cutoff of 330 eV, coarse grids and a held total spin. Energies are single points at those structures, with a free spin and the program's search for lower electronic states, in r²SCAN, r²SCAN+rVV10 and PBEsol at 570 eV, and in HSE06 and DD-PBE0 at 510 eV. (The cutoffs are smooth, and the program's warnings quote their upper ends, 10% higher.) Another method may prefer another site, spin or path than r²SCAN's. DD-PBE0 is PBE0 with 1/ε∞ of exact exchange, here 0.09. A full shell with a wide gap was tested for a magnetic state only in r²SCAN. There is no spin–orbit coupling, and no thermal or zero-point term. A cell's highest filled and lowest empty Kohn–Sham levels are given where they lie at the guest, shifted for its images, which can put them outside the gap.", "cells": "The film is modelled by 6 periodic cells, with no surface, which were chosen from 20 for a low energy, a wide gap and few dangling bonds. First learned NEP potentials quenched them from the melt at a median rate of about 20 K/ps and a chosen density, with springs against gas molecules, and the learned PET-MAD-S 1.6 annealed those. r²SCAN, in an earlier build of our DFT code, then aged each by keeping whichever of over 100 local disturbances lowered it, and r²SCAN+rVV10 relaxed it to zero stress. This record uses 3 of them.", "check_against_measurements": "We found no measured energy of solution or charge level to check these against. Ten ions' bonds in silica, two silicate glasses and As₂Se₃ were a mean of 3.7% from those in X-ray absorption, and mostly too long, which missed our mark of 3%. The measured ions have compensating charges nearby, which these lack, and six are in a glass of another composition.", "known_errors": "Cells scatter by a median 0.14 eV, and in 10 trials another seed's first search moved the stablest energy by a mean of 0.15 eV (each about 6% of a typical one), and at worst by 0.65 eV. In cells four times as large, 9 energies at charge +1 moved by a mean of 0.02 eV (about 1%), 16 at +2 by 0.10 eV (2%), and 10 at higher charges by 0.25 eV (5%), and at worst by 0.53 eV. About a tenth of charged sites have a potential that is centred away from the guest, and can be further off. VASP's r²SCAN, at the same structures, differed from 21 energies of solution by a mean of 0.04 eV (1.5%). A search twice as hard found a site over 0.1 eV lower for 16 of 81 charges, and ended that much higher for 3. Real films have rarer and deeper sites, and other defects, than a few small cells do, and their density may differ.", "film_alone": {"atoms_in_a_cell": {"H": 12, "Si": 108}, "density_g_per_cm3": 2.16, "r²SCAN_permittivity_at_Γ_as_a_median_of_three_cells": {"static": 11.52, "optical": 11.04}, "gap_at_Γ_eV": {"r²SCAN": 1.27, "r²SCAN+rVV10": 1.26, "PBEsol": 1.04, "HSE06": 1.65, "DD-PBE0": 1.51}}, "definitions": "An energy of solution is that of moving one atom from its own crystal (bcc Ba, relaxed in each semilocal method on a dense mesh), or from the vacuum, to the lowest site found in a cell. Any electrons go to or from the middle of that method's gap. A real contact sets another Fermi level, and each eV higher adds the charge × 1 eV, so a negative energy needn't mean that the metal dissolves. A charge is the whole cell's, and needn't be the guest's oxidation state. Its images are corrected by Kumagai and Oba's scheme. Charges from 0 to +2 were tried. A learned potential relaxed over 100 starts in a cell, in its voids and its bonds, and at each charge r²SCAN relaxed the lowest few and some others. The guest replaces no atom, so a slow reaction with the film could end lower. A charge has values only if r²SCAN leaves no loose electron, hole or spin in the film in at least half of the cells, though the film's own bonds may take up or give a pair of electrons. A level under 0 or over the gap lies in a band. Two of the film's atoms count as bonded up to 0.33 Å over their covalent radii's sum, unless both are Si, Ge, B or P and they share two or more N, O or C neighbours. A bond is listed as broken or made only if their distance also changes by over 0.5 Å, and a metal's contacts with metals, Si or Ge aren't listed.", "stablest_charge_at_mid-gap": {"r²SCAN": "0", "r²SCAN+rVV10": "0", "PBEsol": "0", "HSE06": "0", "DD-PBE0": "0"}, "its_mean_energy_of_solution_eV": {"from_its_crystal": {"r²SCAN": -2.15, "r²SCAN+rVV10": -2.42, "PBEsol": -2.19}, "from_the_free_atom": {"r²SCAN": -4.16, "r²SCAN+rVV10": -4.62, "PBEsol": -4.31, "HSE06": -3.68, "DD-PBE0": -3.69}}, "references'_moments_μB": {"an_atom_of_its_crystal": {"r²SCAN": 0.0, "r²SCAN+rVV10": 0.1, "PBEsol": 0.0}}, "mean_charge_levels_over_the_valence_edge_eV": {"r²SCAN": {"+2/0": 0.58}, "r²SCAN+rVV10": {"+2/0": 0.56}, "PBEsol": {"+2/0": 0.41}, "HSE06": {"+2/0": 0.81}, "DD-PBE0": {"+2/0": 0.68}}, "methods_agree_on": {"the_stablest_charge": true, "the_sign_from_its_crystal": true, "the_sign_from_the_free_atom": true}, "by_charge": {"0": {"mean_from_its_crystal_eV": {"r²SCAN": -2.15, "r²SCAN+rVV10": -2.42, "PBEsol": -2.19}, "mean_from_the_free_atom_eV": {"r²SCAN": -4.16, "r²SCAN+rVV10": -4.62, "PBEsol": -4.31, "HSE06": -3.68, "DD-PBE0": -3.69}, "r²SCAN_lowest_sites": {"cell 1": {"from_its_crystal_eV": -2.4, "film's_bonds_changed": {"broken": {"Si–H": 1, "Si–Si": 1}, "made": {"Si–H": 1}}, "neighbours_Å": "H 2.47, H 2.48, H 2.59, H 2.67, H 2.88, H 2.95, Si 3.25", "cell's_moment_μB": 0, "atoms_within_3.6_Å_of_the_guest_xyz": "H 0.37 2.24 0.98; H 1.65 -1.84 -0.18; H -2.14 1.33 -0.59; H -0.50 -1.28 2.28; H -2.14 0.79 1.76; H -1.11 -2.34 -1.41; Si -0.53 1.12 -3.01; Si 1.71 2.45 1.70; H 2.33 -0.14 -2.66"}, "cell 2": {"from_its_crystal_eV": -1.12, "film's_bonds_changed": "none", "neighbours_Å": "Si 3.07, Si 3.08, Si 3.09, Si 3.26, Si 3.32, Si 3.32, Si 3.33, Si 3.46, Si 3.50, Si 3.51, Si 3.57, Si 3.67", "cell's_moment_μB": 0, "atoms_within_3.6_Å_of_the_guest_xyz": "Si 1.60 2.09 1.57; Si 1.30 1.31 -2.47; Si -1.32 -0.29 2.77; Si 1.10 -1.26 -2.80; Si 1.64 -2.74 -0.92; Si -2.31 1.67 1.71; Si -1.53 -2.43 1.69; Si 2.03 2.72 -0.70; Si -0.88 2.24 -2.54; Si -0.68 3.26 1.11; Si -2.47 0.59 -2.51"}, "cell 3": {"from_its_crystal_eV": -2.92, "film's_bonds_changed": {"broken": {"Si–Si": 2}, "made": {"Si–Si": 1}}, "neighbours_Å": "H 2.54, H 2.67, H 2.67, H 2.77, H 2.80, H 2.85, H 2.86, Si 3.31, Si 3.38", "cell's_moment_μB": 0, "atoms_within_3.6_Å_of_the_guest_xyz": "H -1.07 0.70 2.20; H 0.48 -2.43 0.99; H -0.05 2.66 -0.19; H -1.91 -1.07 1.70; H -1.18 -2.06 -1.48; H 0.70 -1.30 -2.44; H -2.72 0.75 0.44; Si 3.07 0.90 -0.85; Si -1.03 1.36 -2.91; Si -2.66 -1.81 -1.32; Si -0.12 3.17 -1.64"}}}, "+1": {"mean_from_its_crystal_eV": {"r²SCAN": -1.96, "r²SCAN+rVV10": -2.22, "PBEsol": -1.96}, "mean_from_the_free_atom_eV": {"r²SCAN": -3.97, "r²SCAN+rVV10": -4.41, "PBEsol": -4.07, "HSE06": -3.5, "DD-PBE0": -3.45}, "r²SCAN_lowest_sites": {"cell 1": {"from_its_crystal_eV": -2.06, "charge_correction_in_that_eV": 0.25, "film's_bonds_changed": "none", "neighbours_Å": "H 2.53, H 2.65, H 2.82, Si 3.21, Si 3.59, Si 3.60, Si 3.63, Si 3.65, Si 3.86", "cell's_moment_μB": 1.0, "guest's_Hirshfeld_moment_μB": 0.04, "atoms_within_3.6_Å_of_the_guest_xyz": "H -2.00 -0.78 -1.35; H -2.05 -1.24 1.14; H 0.33 -1.07 -2.58; Si 2.69 0.82 1.55; H -0.04 -2.96 1.41; Si -2.11 2.83 0.65; Si 1.12 0.94 3.29"}, "cell 2": {"from_its_crystal_eV": -1.45, "charge_correction_in_that_eV": 0.21, "film's_bonds_changed": "none", "neighbours_Å": "Si 3.10, Si 3.12, Si 3.19, Si 3.24, Si 3.29, Si 3.33, Si 3.34, Si 3.47, Si 3.52, Si 3.55, Si 3.63, Si 3.72", "cell's_moment_μB": 1.0, "guest's_Hirshfeld_moment_μB": 0.05, "atoms_within_3.6_Å_of_the_guest_xyz": "Si 1.35 1.33 -2.45; Si -1.30 -0.27 2.82; Si 1.68 2.25 1.51; Si 1.15 -1.23 -2.77; Si 1.66 -2.70 -0.89; Si -1.51 -2.40 1.73; Si -2.28 1.67 1.78; Si -0.82 2.27 -2.49; Si -2.43 0.63 -2.47; Si -0.61 3.27 1.24; Si 2.10 2.80 -0.75"}, "cell 3": {"from_its_crystal_eV": -2.37, "charge_correction_in_that_eV": 0.25, "film's_bonds_changed": {"broken": {"Si–Si": 4}, "made": {"Si–Si": 4}}, "neighbours_Å": "H 2.55, H 2.56, H 2.74, H 2.75, H 2.84, H 2.87, H 2.90, Si 3.25, Si 3.59", "cell's_moment_μB": 1.0, "guest's_Hirshfeld_moment_μB": 0.02, "atoms_within_3.6_Å_of_the_guest_xyz": "H -1.17 0.87 2.09; H 0.41 -2.34 0.95; H -2.00 -0.92 1.63; H -1.22 -1.95 -1.51; H 0.62 -1.18 -2.51; H 0.32 2.81 -0.50; H -2.76 0.87 0.28; Si 2.90 1.02 -1.06; Si -0.95 3.00 -1.30; Si -2.71 -1.67 -1.40; Si -1.10 1.44 -3.10"}}}, "+2": {"mean_from_its_crystal_eV": {"r²SCAN": -2.04, "r²SCAN+rVV10": -2.29, "PBEsol": -1.97}, "mean_from_the_free_atom_eV": {"r²SCAN": -4.05, "r²SCAN+rVV10": -4.49, "PBEsol": -4.09, "HSE06": -3.65, "DD-PBE0": -3.54}, "r²SCAN_lowest_sites": {"cell 1": {"from_its_crystal_eV": -2.07, "charge_correction_in_that_eV": 0.74, "film's_bonds_changed": "none", "neighbours_Å": "H 2.59, H 2.61, H 2.63, H 2.68, H 2.81, Si 3.37, Si 3.47", "cell's_moment_μB": 0, "atoms_within_3.6_Å_of_the_guest_xyz": "H 0.02 0.17 -2.58; H -0.57 -1.96 1.63; H -2.26 0.62 -1.18; H -2.39 0.02 1.21; H 1.48 -2.26 -0.75; Si 2.26 1.98 1.54; Si 3.19 -0.18 1.36; Si 0.03 -1.78 3.03"}, "cell 2": {"from_its_crystal_eV": -1.56, "charge_correction_in_that_eV": 0.67, "film's_bonds_changed": "none", "neighbours_Å": "H 2.48, H 2.50, H 2.89, H 2.94, Si 3.25, Si 3.27, Si 3.35, Si 3.35, Si 3.36, Si 3.39, Si 3.41", "cell's_moment_μB": 0, "atoms_within_3.6_Å_of_the_guest_xyz": "H 2.10 -0.87 -0.97; H 1.75 0.20 1.78; H 1.50 -2.46 0.23; H 2.16 1.99 0.15; Si 0.89 0.64 2.93; Si -0.39 -1.32 -2.95; Si -0.92 2.61 -1.73; Si -0.99 -0.69 3.12; Si 1.90 -1.41 -2.37; Si -1.58 2.89 0.60; Si -2.87 -0.74 1.58; Si -1.67 0.68 -2.87; Si -1.16 -2.92 -1.33; Si 0.47 -3.55 0.17"}, "cell 3": {"from_its_crystal_eV": -2.49, "charge_correction_in_that_eV": 0.7, "film's_bonds_changed": {"broken": {"Si–Si": 4}, "made": {"Si–Si": 4}}, "neighbours_Å": "H 2.55, H 2.56, H 2.72, H 2.75, H 2.85, H 2.87, H 2.91, Si 3.28, Si 3.59", "cell's_moment_μB": 0, "atoms_within_3.6_Å_of_the_guest_xyz": "H -1.16 0.88 2.09; H 0.42 -2.33 0.96; H -1.98 -0.91 1.63; H -1.23 -1.93 -1.53; H 0.64 -1.17 -2.52; H 0.32 2.81 -0.51; H -2.76 0.88 0.30; Si 2.92 1.06 -1.06; Si -0.95 3.01 -1.30; Si -2.71 -1.66 -1.39; Si -1.11 1.45 -3.09; Si -3.01 -1.73 0.90"}}}}, "doubts": ["Some of these results are doubtful; see the notes after them."], "notes_on_the_results": {"doubts": ["No lower charge than the stablest was tried.", "At charge 0 in cell 3, the film ends 0.25 eV lower in r²SCAN once the guest is taken out again, and that gain isn't counted.", "At charge 0, the cells' sites rank quite differently in PBEsol than in r²SCAN, so the mean there is probably too high, and its levels unsure.", "At charge +1 in cell 1, in PBEsol, an electron lies in the film, away from the guest.", "At charge +1 in cell 1, the program questions the state or energy in DD-PBE0 (gap_may_close).", "At charge +1 in cell 3, in r²SCAN, r²SCAN+rVV10, PBEsol, HSE06 and DD-PBE0, an electron lies in the film, away from the guest.", "At charge +1 in cell 3, the program questions the state or energy in DD-PBE0 (gap_may_close).", "At charge +1 in cell 3, the film ends 1.07 eV lower in r²SCAN once the guest is taken out again, and that gain isn't counted.", "At charge +1, the cells' sites rank quite differently in PBEsol than in r²SCAN, so the mean there is probably too high, and its levels unsure.", "At charge +2 in cell 3, the film ends 1.07 eV lower in r²SCAN once the guest is taken out again, and that gain isn't counted.", "At charge +2, the cells' sites rank quite differently in PBEsol than in r²SCAN, so the mean there is probably too high, and its levels unsure."]}, "run_times": ["the guest's starting places, by geometry alone, 3 runs: 10 to 21 s each on 4 vCPUs (AMD EPYC 9755).", "relaxations with a learned potential, and not DFT, 18 runs (121 atoms): 2 to 13 s each on one shared H100.", "relaxations at each charge, in r²SCAN at the searches' cutoff, in our DFT code, 3 runs (121 atoms): 70 to 128 s each on one H100.", "single points in r²SCAN, then r²SCAN+rVV10, then PBEsol, with the search for lower states, in our DFT code, 12 runs (120 to 121 atoms): 88 to 552 s each on 8 vCPUs (AMD EPYC, AMD EPYC 9755).", "single points in HSE06, then DD-PBE0, with the search for lower states, in our DFT code, 3 runs (120 atoms): 24 to 35 s each on one H200.", "relaxations of the film with the guest taken out, in r²SCAN at the searches' cutoff, in our DFT code, 3 runs (120 atoms): 960 to 2,368 s each on 4 vCPUs (AMD EPYC 9755).", "single points in r²SCAN, with the search for lower states, in our DFT code, 2 runs (120 atoms): 142 to 178 s each on 8 vCPUs (AMD EPYC 9755).", "single points in HSE06, then DD-PBE0, with the search for lower states, in our DFT code, 9 runs (121 atoms): 25 to 36 s each on one H100.", "the free atom in r²SCAN, in our DFT code (1 atoms): 441 s on 8 vCPUs (AMD EPYC).", "the free atom in r²SCAN+rVV10, in our DFT code (1 atoms): 303 s on 8 vCPUs (AMD EPYC).", "the free atom in PBEsol, in our DFT code (1 atoms): 15 s on 8 vCPUs (AMD EPYC).", "the free atom in HSE06, in our DFT code (1 atoms): 33 s on 8 vCPUs (AMD EPYC).", "the free atom in DD-PBE0, in our DFT code (1 atoms): 35 s on 8 vCPUs (AMD EPYC 9755).", "the guest's own crystal, relaxed in r²SCAN, in our DFT code (1 atoms): 53 s on 8 vCPUs (AMD EPYC).", "the guest's own crystal, relaxed in r²SCAN+rVV10, in our DFT code (1 atoms): 241 s on 8 vCPUs (AMD EPYC).", "the guest's own crystal, relaxed in PBEsol, in our DFT code (1 atoms): 17 s on 8 vCPUs (AMD EPYC)."]}